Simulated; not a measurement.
{"formula": "GaSe", "space_group": "P6_3mc", "property": "point defect", "of": {"defect": "F on Se's site", "site": ["Se", "2a", 0, 0, 0.3612]}, "method": {"name": "r²SCAN+rVV10 supercell at one k-point, searched from several starting structures in PBEsol, corrected for its size, and set against HSE06's band edges", "program": "VASP 6.6.1, with our DFT code for the band edges and the permittivity, and pydefect 0.10.1 for the correction"}, "notes": ["F₂ is taken as no richer than at 1000 K and 1 bar, and all else is at 0 K.", "The remaining notes are on the crystal's structure and ground state.", "The gap in r²SCAN+rVV10 is typically 20 to 30% too narrow, by our tests."], "caution": "Some of these results are doubtful; see the notes after them.", "values": {"host_band_gap_eV": 1.86, "stable_charges": [1, 0, -1], "transition_levels": [{"charges": "+1/0", "above_valence_band_eV": 0.71, "below_conduction_band_eV": 1.15}, {"charges": "0/-1", "above_valence_band_eV": 0.85, "below_conduction_band_eV": 1.01}], "formation_energy_with_fermi_level_at_valence_band_top_eV": {"+1": 1.02, "0": 1.74, "-1": 2.59}, "formation_energy_with_fermi_level_in_mid_gap_eV": 1.66, "growth_for_these_energies": {"favours_the_defect": "most", "chemical_potentials_from_elements_at_0_K_eV": {"F": -3.93, "Se": -1.35}, "in_equilibrium_with": ["elemental Ga", "solid GaF₃ from the Materials Project"]}, "unpaired_electrons": {"+1": 0, "0": 1, "-1": 0}, "capture_of_a_carrier": {"charge_before": 0, "captures": "electron", "zero_phonon_line_eV": 1.01, "relaxation_energy_eV": 0.64, "mean_phonon_energy_meV": 11, "huang_rhys_factor": 56.8, "classical_barrier_to_nonradiative_capture_eV": 0.05, "emission_peak_if_radiative_eV": null, "emission_width_at_300_K_eV": null}}, "structure": {"cell": {"a": 3.755, "c": 32.175}, "sites": [["Ga", "2a", 0, 0, 0], ["Ga", "2a", 0, 0, 0.0756], ["Ga", "2b", "1/3", "2/3", 0.2496], ["Ga", "2b", "1/3", "2/3", 0.3252], ["Se", "2a", 0, 0, 0.2137], ["Se", "2a", 0, 0, 0.3612], ["Se", "2b", "1/3", "2/3", 0.464], ["Se", "2b", "1/3", "2/3", 0.6116]], "relaxed_in": "r²SCAN+rVV10", "starting_structure": "a measured one from the Crystallography Open Database"}, "ground_state": {"method": "r²SCAN+rVV10", "program": "our DFT code", "energy_above_hull_meV_per_atom": 0, "magnetic_order": "none"}, "notes_on_the_results": {"notes": ["Charges from +1 to −1 were calculated, in a supercell of 144 atoms whose images lie 11.3 Å apart. There, at one mean-value k-point, away from Γ, VASP relaxed twelve defect structures with PBEsol, and then, with r²SCAN+rVV10, the best at each charge that the defect held. A relaxation stops, often at its first step in the second functional, once it is predicted to gain under 4 meV more in the first or 8 meV in the second, and that gain is counted. One that runs out of steps may have up to 50 meV left. The size correction (after Kumagai and Oba) uses a static permittivity taken as 6.0 to 10.3 by axis. In our DFT code's perturbation theory with r²SCAN a polar vibration is too near zero in frequency to fix the permittivity, and that vibration is taken as real and very soft. Of three sites it is on the one that is lowest at a charge of +1, by 0.00 and 0.00 eV in PBEsol. Its other charges were started only there, and on another site its levels may differ. Of the four sites that Se has, only three were calculated.", "Aligned by the mean electrostatic potential, HSE06's valence-band top lies 0.19 eV below r²SCAN+rVV10's, and its conduction-band bottom 0.26 eV above r²SCAN+rVV10's, whose gap is 1.42 eV with the supercell's settings. Unless it is said below, a deep level stays put while those edges move, so its depth changes by that edge's shift.", "At a charge of +1, it has 3 Ga at 2.18 to 2.26 Å, where Se had 3 Ga at 2.46 Å, and lies 0.7 Å off the site. At a charge of 0, with one unpaired electron and 39% of the atoms' spin on one Ga, it has 2 Ga at 1.98 to 2.06 Å, where Se had 3 Ga at 2.46 Å (of which 1 Ga is now 2.79 Å away), and lies 0.8 Å off the site. At a charge of −1, it has 2 Ga at 1.91 to 2.12 Å, where Se had 3 Ga at 2.46 Å (of which 1 Ga is now 2.99 Å away), and lies 1.0 Å off the site.", "At a charge of 0 the defect can capture an electron from the conduction-band bottom, which frees 1.01 eV. The atoms then move, by 8.0 amu^½ Å in mass-weighted distance, and give 0.64 eV to phonons, so the emission peaks at 0.36 eV. By the forces that set off that motion, the phonons' mean energy is 11 meV, and so the Huang–Rhys factor is 57. That makes the band 0.20 eV wide at half its height in the cold, and 0.43 eV at 300 K. The two states' parabolas cross 0.05 eV up, which is the classical barrier to capture without light. Any error in HSE06's gap passes into these energies. Stiff modes rule the phonons' mean energy, so the Huang–Rhys factor is a lower bound. By these energies so much of what the capture frees goes to phonons that it would hardly give light, so its peak and width are only for information. In our tests in GaN, this method's emission peaks were 0.15 to 0.9 eV too low.", "The charge 0 is stable by only 0.07 eV, which is within this method's error, so it may not be stable at all. Only the nearest neighbours are listed, so longer bonds may be left out."], "on_the_method": {"known_error": "Twenty donors' levels were 0.15 eV from measured ones on average, but the seven deeper than 0.1 eV were 0.4 off and the worst 1.4; formation energies were 0.5 eV off for Schottky and Frenkel pairs, nearly all in halides, and a like calculation of neutral oxygen vacancies was 0.8 eV off."}}, "run_times": {"this_property": ["Our DFT code, r²SCAN single point, 2 runs (16 atoms): 11 s (36 k-points) and 18 s (200 k-points) on 4 vCPUs (AMD EPYC).", "Our DFT code, r²SCAN single point with band energies, 2 runs (16 atoms, 36 k-points): 21 s (bands at 42 k-points) and 29 s (bands at 3 k-points) on 4 vCPUs.", "Our DFT code, HSE06 single point with band energies (16 atoms, 49 k-points, bands at 3 k-points): 3.7 min on 16 vCPUs (Intel Xeon).", "Our DFT code, r²SCAN single point with band energies (16 atoms, 64 k-points, bands at 4 k-points): 18 s on 4 vCPUs (Intel Xeon 6975P-C).", "Our DFT code, r²SCAN DFPT Γ-point phonons, permittivity and Born charges with their ground state (16 atoms, 64 k-points, 288-point k-mesh for the density and further k-points of its own for the field's response): 3.0 min on 16 vCPUs (AMD EPYC).", "pydefect, finite-size charge corrections, 13 runs: 2 to 5 s each on 4 vCPUs, summing to 44 s.", "Its runs, timed or not, include those on the perfect crystal, and any on an element, but not those behind its hull of competing phases."]}}